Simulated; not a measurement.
{"material": "P6₃/mmc AuSn(10-11) on Cmcm NiB(010)", "family": "joints between two conductors", "design": {"substrate": "NiB", "film": "AuSn", "fit": 1}, "method": "One abrupt interface between two stoichiometric slabs in vacuum, at 0 K, with the film strained to the substrate. Indices are on the axes of each space group's standard setting. Each crystal was relaxed beforehand in r²SCAN+rVV10 in VASP. The learned potential PET-MAD ranked its faces and endings, and with D3 chose the arrangement, and but for magnetic metals and some other magnets set the film's thinning and inner displacements and each slab's far face, which DFT holds as they are. r²SCAN+rVV10 in our DFT code (PAW, 480 eV, dipole correction) relaxed up to 6 Å on each side of the interface, and the same atoms of each slab alone, for up to three pairs of endings. The values are those of the pair with the highest work of separation less the cost of its two cuts, which is the potential's less what the bare slabs gain in DFT. That pair's bare film is then compared, by its shape, with a table, made once beforehand, of the substrates that this library's calculations relaxed for the same cut of its face. Here the most like of them lies clearly above the lowest in a cell that tiles this one, of those with no more paired anions. So the film is also started from that lowest slab, strained to fit, and relaxed and run in the same way as the search's. It ends 0.10 J/m² lower, so the work of separation, the film's bare levels and the contact potential are that film's.", "check_against_measurements": {"summary": "The works were compared with published values for 30 pairs. The 6 pairs of solid elements, whose values rest on estimated surface energies, were 0.27 J/m² off (root mean square), but the 24 of a metal on a carbide, nitride or boride, mostly measured as liquid drops and then raised by 28% (the median by which the solid metals' calculated surface energies exceed their liquids' measured surface tensions), were 1.3 J/m² too high on average, and their differences hardly beat predicting none (1.15 against 1.26 J/m²). The work functions of 41 faces, nearly all of elements, were 0.31 eV off, and 0.11 eV too low on average. Works between other compounds, and the distance, are unchecked. About a fifth of the library was added after this comparison: most of its magnets, ordered alloys and semimetals, every crystal of over 24 atoms, and those with Pr, Nd or a noble gas.", "properties": {"work of separation": {"bar": "missed, with an error in a change of 1.18 J/m², against a bar of 0.45 and 1.44 for predicting no change", "least_change_taken_as_resolved": "1.45 J/m²"}, "contact potential": {"bar": "missed, with an error in a change of 0.41 eV, against a bar of 0.30 and 0.82 for predicting no change", "least_change_taken_as_resolved": "0.45 eV"}}}, "warnings": ["Nothing tests how far the two crystals would react in time, or whether this interface could be grown. Other faces, endings or oxygen contents can give very different values."], "caution": "Some of these results are doubtful; see the notes after them.", "substrate": {"formula": "NiB", "space_group": "Cmcm", "lattice_lengths_A": [2.908, 7.304, 2.959], "face": "(010)", "cells_in_the_ending": 1, "outer_planes_before_relaxing": "Ni, B at 0.6 Å, B at 1.6 Å, Ni at 2.1 Å", "on_the_relaxed_bare_face": "each element's outermost atom lies at a depth of 0.0 Å for Ni and 0.4 Å for B", "bare_work_function_eV": 5.16}, "film": {"formula": "AuSn", "space_group": "P6_3/mmc", "lattice_lengths_A": [4.334, 4.334, 5.586], "face": "(10-11)", "cells_in_the_ending": 1, "outer_planes_before_relaxing": "Au, AuSn at 1.4 Å, Sn at 1.8 Å", "on_the_relaxed_bare_face": "each element's outermost atom lies at a depth of 0.0 Å for Sn and 0.7 Å for Au", "note": "The lattice lengths are the unstrained crystal's, and the bare levels the strained film's.", "bare_work_function_eV": 4.34}, "fit": "3 cells of AuSn(10-11) on 10 of NiB(010), with [01-1-1] along [301], in 86.0 Å² and 168 atoms; the film is strained by +0.5% and −2.2% in the plane and +1.3% along its normal", "values": {"work_of_separation_J_per_m2": 1.95, "shortest_distance_across_A": 2.2, "contact_potential_eV": -0.82}, "standard_errors": {"work_of_separation_J_per_m2": 0.03, "shortest_distance_across_A": 0.06, "contact_potential_eV": 0.03}, "definitions": {"work_of_separation_J_per_m2": "The energy to part the interface into two relaxed slabs, with the film still strained.", "shortest_distance_across_A": "The shortest distance between an atom of the substrate and one of the film.", "contact_potential_eV": "The film's work function less the substrate's, on the bare faces that join.", "standard_errors": "Rough allowances for tied endings or joined cells, a field in a slab, charge in r²SCAN's bands or a semimetal's gap on the k-mesh. They aren't statistical, and leave out the method's own error."}, "search": ["the learned potential PET-MAD, with D3's dispersion, relaxed 32 placings of 2 pairs of endings, and has a work of separation of 2.14 J/m² for this one, against its own bare slabs", "NiB ends, before relaxing and in one cell of its face, in Ni, B at 0.6 Å, B at 1.6 Å, Ni at 2.1 Å", "AuSn ends, before relaxing and in one cell of its face, in Au, AuSn at 1.4 Å, Sn at 1.8 Å"], "other_endings": ["with AuSn ending in AuSn, Sn at 0.5 Å, Au at 1.8 Å, the search's own cells rank 0.15 J/m² behind in the same DFT, and that pair was taken no further", "another pair of endings ties with the first, in this ranking or in the potential's alone, so its values could have come first"], "bonding": "shortest distance across 2.20 Å (Au–B, the film's atom first); contacts within 1.17 times their covalent radii and 0.7 Å of both atoms' shortest: Au–B 4.6 per nm² at 2.20–2.31 Å, Sn–B 1.2 per nm² at 2.51 Å, Au–Ni 19.8 per nm² at 2.58–2.92 Å, Sn–Ni 10.5 per nm² at 2.59–3.05 Å", "structure": {"cell_A": [[-8.724, 2.959, 0.0], [-2.908, -8.877, 0.0], [0.0, 0.0, 35.84]], "symbols": "Ni B B Ni Ni B B Ni Ni B B Ni Ni B B Ni Ni B B Ni Ni B B Ni Ni B B Ni Ni B B Ni Ni B B Ni Ni B B Ni Ni B B Ni Ni B B Ni Ni B B Ni Ni B B Ni Ni B B Ni Ni B B Ni Ni B B Ni Ni B B Ni Ni B B Ni Ni B B Ni Ni B B Ni Ni B B Ni Ni B B Ni Ni B B Ni Ni B B Ni Ni B B Ni Ni B B Ni Ni B B Ni Ni B B Ni Ni B B Ni Sn Au Sn Au Sn Au Sn Au Sn Au Sn Au Sn Au Sn Au Sn Au Sn Au Sn Au Sn Au Sn Au Sn Au Sn Au Sn Au Sn Au Sn Au Sn Au Sn Au Sn Au Sn Au Sn Au Sn Au", "substrate_atoms": 120, "positions_from_the_learned_potential_A": [[-5.81, -5.18, 7.02], [-7.27, -3.7, 7.43], [-7.27, -5.18, 8.45], [-8.73, -3.7, 9.06], [-7.27, -5.18, 10.55], [-8.72, -3.7, 11.11], [-8.72, -5.18, 12.11], [-7.28, -3.69, 12.67], [-5.82, -5.17, 14.14], [-7.28, -3.7, 14.74], [-7.3, -5.19, 15.71], [-8.67, -3.79, 16.26], [-5.81, -2.22, 7.02], [-7.27, -0.74, 7.43], [-7.27, -2.22, 8.45], [-8.73, -0.74, 9.06], [-7.27, -2.22, 10.55], [-8.72, -0.74, 11.11], [-8.73, -2.22, 12.11], [-7.27, -0.74, 12.67], [-5.82, -2.22, 14.18], [-7.27, -0.74, 14.73], [-7.29, -2.24, 15.74], [-8.61, -0.71, 16.29], [-5.81, 0.74, 7.02], [-7.27, 2.22, 7.43], [-7.27, 0.74, 8.45], [-8.73, 2.22, 9.06], [-7.27, 0.74, 10.55], [-8.72, 2.22, 11.11], [-8.73, 0.74, 12.11], [-7.27, 2.21, 12.67], [-5.82, 0.73, 14.19], [-7.3, 2.21, 14.75], [-7.27, 0.75, 15.74], [-8.69, 2.21, 16.31], [-2.91, -5.18, 7.02], [-4.36, -3.7, 7.43], [-4.36, -5.18, 8.45], [-5.82, -3.7, 9.06], [-4.36, -5.18, 10.55], [-5.82, -3.7, 11.11], [-5.82, -5.18, 12.1], [-4.36, -3.69, 12.67], [-2.9, -5.17, 14.14], [-4.38, -3.68, 14.74], [-4.35, -5.16, 15.69], [-5.86, -3.79, 16.26], [-2.91, -2.22, 7.02], [-4.36, -0.74, 7.43], [-4.36, -2.22, 8.45], [-5.82, -0.74, 9.06], [-4.36, -2.22, 10.55], [-5.82, -0.74, 11.11], [-5.81, -2.22, 12.11], [-4.36, -0.73, 12.68], [-2.9, -2.2, 14.17], [-4.37, -0.75, 14.81], [-4.38, -2.23, 15.76], [-5.96, -0.78, 16.29], [-2.91, 0.74, 7.02], [-7.27, -6.66, 7.43], [-4.36, 0.74, 8.45], [-8.73, -6.66, 9.06], [-4.36, 0.74, 10.55], [-8.72, -6.66, 11.11], [-5.81, 0.74, 12.11], [-7.27, -6.67, 12.67], [-2.9, 0.74, 14.21], [-7.28, -6.67, 14.77], [-4.36, 0.74, 15.74], [-8.82, -6.62, 16.26], [-8.72, -2.22, 7.02], [-1.45, -3.7, 7.43], [-10.18, -2.22, 8.45], [-2.91, -3.7, 9.06], [-10.18, -2.22, 10.55], [-2.91, -3.7, 11.11], [-2.91, -5.18, 12.1], [-1.45, -3.69, 12.67], [-8.73, -2.21, 14.18], [-1.43, -3.7, 14.77], [-10.15, -2.22, 15.73], [-2.95, -3.72, 16.21], [-8.72, 0.74, 7.02], [-1.45, -0.74, 7.43], [-1.45, -2.22, 8.45], [-2.91, -0.74, 9.06], [-1.46, -2.22, 10.55], [-2.91, -0.74, 11.11], [-2.91, -2.22, 12.11], [-1.46, -0.74, 12.68], [-8.73, 0.74, 14.17], [-1.43, -0.73, 14.79], [-1.42, -2.23, 15.73], [-2.83, -0.79, 16.27], [-2.91, -8.14, 7.02], [-4.36, -6.66, 7.43], [-4.36, -8.14, 8.45], [-5.82, -6.66, 9.06], [-4.36, -8.14, 10.55], [-5.82, -6.66, 11.11], [-2.91, 0.74, 12.12], [-4.36, -6.67, 12.66], [-2.9, -8.15, 14.17], [-4.36, -6.66, 14.73], [-4.35, -8.11, 15.78], [-5.81, -6.48, 16.24], [-8.72, -5.18, 7.02], [-10.18, -3.7, 7.43], [-10.18, -5.18, 8.45], [-2.91, -6.66, 9.06], [-10.18, -5.18, 10.55], [-2.91, -6.66, 11.11], [-2.91, -8.14, 12.11], [-10.17, -3.7, 12.67], [-8.74, -5.2, 14.16], [-10.14, -3.71, 14.75], [-10.19, -5.18, 15.75], [-2.88, -6.63, 16.17], [-10.34, -4.8, 28.82], [-7.54, -5.5, 28.5], [-5.84, 0.96, 28.45], [-8.7, -3.23, 27.08], [-7.65, -5.43, 25.67], [-5.88, 0.85, 25.5], [-3.12, 0.21, 25.29], [-9.81, -5.95, 23.9], [-5.76, 0.78, 22.56], [-10.86, -3.69, 22.5], [-8.12, -4.39, 22.03], [-7.13, -6.61, 20.56], [-2.34, -6.92, 19.8], [-8.21, -4.14, 19.15], [-9.39, -6.66, 18.8], [-10.11, -2.29, 17.96], [-2.58, -0.86, 28.82], [-8.51, 1.4, 28.5], [-9.72, -1.02, 28.45], [-3.85, -8.16, 27.08], [-8.62, 1.48, 25.67], [-9.76, -1.12, 25.5], [-7.0, -1.77, 25.29], [-2.06, -2.0, 23.9], [-9.81, -1.11, 22.22], [-3.0, 0.39, 22.57], [-0.32, -0.54, 22.3], [-7.71, 0.14, 20.63], [-3.16, -0.47, 19.95], [-0.35, -0.66, 19.61], [-1.52, -2.58, 18.22], [-4.4, -7.69, 18.02], [-6.46, -2.83, 28.82], [-3.66, -3.53, 28.5], [-4.87, -5.95, 28.45], [-4.82, -1.26, 27.08], [-3.77, -3.46, 25.67], [-4.91, -6.05, 25.5], [-10.87, -3.74, 25.29], [-5.94, -3.97, 23.9], [-4.82, -5.93, 22.26], [-6.96, -1.81, 22.39], [-4.2, -2.49, 22.09], [-3.29, -4.21, 20.13], [-7.18, -1.64, 18.55], [-4.43, -2.28, 18.06], [-5.55, -5.06, 18.64], [-4.37, 0.78, 17.92]], "relaxed_positions_A": [[-5.81, -5.18, 7.02], [-7.27, -3.7, 7.43], [-7.27, -5.18, 8.45], [-8.73, -3.7, 9.06], [-7.27, -5.18, 10.55], [-8.72, -3.7, 11.11], [-8.72, -5.18, 12.12], [-7.28, -3.7, 12.69], [-5.83, -5.18, 14.16], [-7.28, -3.71, 14.78], [-7.29, -5.19, 15.77], [-8.66, -3.8, 16.33], [-5.81, -2.22, 7.02], [-7.27, -0.74, 7.43], [-7.27, -2.22, 8.45], [-8.73, -0.74, 9.06], [-7.27, -2.22, 10.55], [-8.72, -0.74, 11.11], [-8.72, -2.22, 12.11], [-7.27, -0.74, 12.68], [-5.82, -2.22, 14.19], [-7.26, -0.75, 14.76], [-7.27, -2.25, 15.77], [-8.6, -0.74, 16.33], [-5.81, 0.74, 7.02], [-7.27, 2.22, 7.43], [-7.27, 0.74, 8.45], [-8.73, 2.22, 9.06], [-7.27, 0.74, 10.55], [-8.72, 2.22, 11.11], [-8.73, 0.74, 12.11], [-7.27, 2.22, 12.68], [-5.83, 0.74, 14.2], [-7.29, 2.21, 14.77], [-7.28, 0.74, 15.77], [-8.66, 2.19, 16.34], [-2.91, -5.18, 7.02], [-4.36, -3.7, 7.43], [-4.36, -5.18, 8.45], [-5.82, -3.7, 9.06], [-4.36, -5.18, 10.55], [-5.82, -3.7, 11.11], [-5.82, -5.18, 12.11], [-4.36, -3.69, 12.69], [-2.9, -5.17, 14.16], [-4.38, -3.69, 14.77], [-4.34, -5.17, 15.73], [-5.85, -3.78, 16.3], [-2.91, -2.22, 7.02], [-4.36, -0.74, 7.43], [-4.36, -2.22, 8.45], [-5.82, -0.74, 9.06], [-4.36, -2.22, 10.55], [-5.82, -0.74, 11.11], [-5.81, -2.22, 12.11], [-4.36, -0.74, 12.7], [-2.9, -2.2, 14.18], [-4.38, -0.74, 14.84], [-4.39, -2.23, 15.77], [-5.94, -0.78, 16.34], [-2.91, 0.74, 7.02], [-7.27, -6.66, 7.43], [-4.36, 0.74, 8.45], [-8.73, -6.66, 9.06], [-4.36, 0.74, 10.55], [-8.72, -6.66, 11.11], [-5.81, 0.74, 12.12], [-7.27, -6.67, 12.69], [-2.9, 0.74, 14.21], [-7.29, -6.67, 14.81], [-4.38, 0.74, 15.77], [-8.84, -6.63, 16.32], [-8.72, -2.22, 7.02], [-1.45, -3.7, 7.43], [-10.18, -2.22, 8.45], [-2.91, -3.7, 9.06], [-10.18, -2.22, 10.55], [-2.91, -3.7, 11.11], [-2.91, -5.18, 12.11], [-1.45, -3.7, 12.69], [-8.72, -2.21, 14.19], [-1.42, -3.69, 14.8], [-10.14, -2.22, 15.75], [-2.94, -3.72, 16.25], [-8.72, 0.74, 7.02], [-1.45, -0.74, 7.43], [-1.45, -2.22, 8.45], [-2.91, -0.74, 9.06], [-1.46, -2.22, 10.55], [-2.91, -0.74, 11.11], [-2.91, -2.22, 12.12], [-1.45, -0.73, 12.7], [-8.71, 0.74, 14.17], [-1.42, -0.73, 14.81], [-1.41, -2.22, 15.76], [-2.86, -0.78, 16.3], [-2.91, -8.14, 7.02], [-4.36, -6.66, 7.43], [-4.36, -8.14, 8.45], [-5.82, -6.66, 9.06], [-4.36, -8.14, 10.55], [-5.82, -6.66, 11.11], [-2.91, 0.74, 12.12], [-4.36, -6.66, 12.69], [-2.89, -8.14, 14.18], [-4.35, -6.66, 14.76], [-4.34, -8.11, 15.78], [-5.79, -6.5, 16.28], [-8.72, -5.18, 7.02], [-10.18, -3.7, 7.43], [-10.18, -5.18, 8.45], [-2.91, -6.66, 9.06], [-10.18, -5.18, 10.55], [-2.91, -6.66, 11.11], [-2.91, -8.14, 12.12], [-10.17, -3.7, 12.69], [-8.72, -5.19, 14.18], [-10.14, -3.7, 14.79], [-10.19, -5.18, 15.78], [-2.87, -6.62, 16.23], [-10.37, -4.77, 28.86], [-7.57, -5.47, 28.53], [-5.88, 0.99, 28.48], [-8.73, -3.2, 27.11], [-7.69, -5.39, 25.7], [-5.91, 0.89, 25.53], [-3.15, 0.24, 25.32], [-9.85, -5.91, 23.93], [-5.79, 0.84, 22.56], [-10.93, -3.66, 22.51], [-8.17, -4.4, 22.08], [-7.16, -6.61, 20.55], [-2.37, -6.95, 19.78], [-8.26, -4.22, 19.19], [-9.48, -6.77, 18.83], [-10.08, -2.28, 18.0], [-2.62, -0.82, 28.86], [-8.54, 1.44, 28.53], [-9.76, -0.98, 28.48], [-3.89, -8.13, 27.11], [-8.66, 1.51, 25.7], [-9.79, -1.08, 25.53], [-7.03, -1.73, 25.32], [-2.09, -1.97, 23.93], [-9.82, -1.1, 22.24], [-3.02, 0.48, 22.6], [-0.37, -0.49, 22.39], [-7.67, 0.1, 20.6], [-3.21, -0.5, 20.0], [-0.41, -0.69, 19.75], [-1.51, -2.56, 18.24], [-4.37, -7.81, 18.0], [-6.5, -2.79, 28.86], [-3.7, -3.5, 28.53], [-4.91, -5.91, 28.48], [-4.86, -1.22, 27.11], [-3.81, -3.42, 25.7], [-4.94, -6.02, 25.53], [-10.91, -3.7, 25.32], [-5.97, -3.94, 23.93], [-4.86, -5.84, 22.23], [-6.97, -1.79, 22.41], [-4.2, -2.47, 22.1], [-3.31, -4.27, 20.14], [-7.16, -1.75, 18.59], [-4.39, -2.31, 18.08], [-5.57, -5.09, 18.65], [-4.35, 0.81, 17.97]], "largest_force_eV_per_A": 0.017}, "notes_on_the_results": {"warnings": ["The joined cell has rearranged, moving an atom of Au in AuSn by 1.8 Å, and another search could end elsewhere.", "Alone, the slab of AuSn has rearranged, moving an atom of Sn by 2.8 Å. Its bare levels are that slab's, and the work is measured against it.", "In the joined cell, through much of the slab of AuSn, some distances between neighbours have changed by about 0.4 Å beyond any strain, so it may no longer have the structure that is named.", "The joined cell is the search's own, and wasn't started again from the lower bare film, so it may not be the lowest. A lower one would have a higher work, and could have another line-up and dipole.", "The comparison with measurements had each search's own bare slabs and joined cell, so it doesn't test a work that is found this way."]}, "run_times": ["structure search with the learned potential PET-MAD and D3 (168 atoms): 259 s on 16 vCPUs (AMD EPYC).", "r²SCAN+rVV10 relaxation of a slab in our DFT code, 5 runs (48 to 168 atoms): 71 to 926 s each on 16 vCPUs (Intel Xeon).", "r²SCAN+rVV10 single point of a slab in our DFT code, 5 runs (48 to 168 atoms): 65 to 935 s each on 16 vCPUs (Intel Xeon).", "r²SCAN+rVV10 relaxation of the film that starts from the table's slab in our DFT code (48 atoms): 115 s on 16 vCPUs (Intel Xeon).", "r²SCAN+rVV10 single point of the film that starts from the table's slab in our DFT code (48 atoms): 95 s on 16 vCPUs (Intel Xeon)."]}